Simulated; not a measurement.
{"formula": "LuCu3S3", "space_group": "R-3", "property": "orbital make-up of the electronic states", "method": {"name": "r²SCAN, with Löwdin's projections of the states", "program": "our DFT code", "known_error": "In our tests on 61 crystals, our DFT code and VASP agreed within 0.05 eV on a centre and 1 point on a share nine times in ten, but another choice of orbitals often changes a share by 10 to 60% of itself, and typically moves a centre by 0.1 eV, or by 0.3 for an early metal's d and 0.7 for a metal's p."}, "notes": ["Our DFT code projects the states on free atoms' orbitals, made orthogonal by Löwdin's method, and our own script averages over energy, so counts and shares are approximate.", "A shell's centre is the mean energy of the middle 80% of its filled states, over all its element's atoms, and its marks are the means around their 10% and 90% points. Its count includes its share of the bonds, so a formally empty shell has one too.", "Energies are from the valence-band top, and states are counted down to −12 eV, or −17 for Lu 5d and S 3p. A shell may have gaps between its marks, so its centre is a mean and needn't be a level. Weight in a distant band can pull a mark far out, and the centre too.", "The shares of the highest filled and the lowest empty state are means over any states that are degenerate with them. Those within 0.3 eV can differ, since a flatter band nearby can outweigh that state.", "The rest of the states lies in shells that aren't named, such as most elements' outer s, or in no orbital, as between the atoms. At the lowest empty state it is so large that the named shells are a poor description. Most metals' empty p shells aren't projected on, so their neighbours' counts and shares take in part of that weight.", "The d shell of Lu is wide enough to take in part of the neighbours' states, so its weight in the filled states can be too high.", "r²SCAN puts Lu's filled 4f levels too high, so their centre is too shallow.", "These states are calculated without spin–orbit coupling, which would split Lu 4f.", "The remaining notes are on the crystal's structure and ground state.", "r²SCAN puts Cu's and Ag's filled d levels too high, so such a compound's gap is typically 0.6 to 1.1 eV too narrow, and can close."], "caution": "The crystal's structure or ground state is in some doubt; see the notes after the results.", "values": {"filled_shells": {"Lu 5d": {"electrons_per_atom": 2.1, "centre_eV": null, "lower_mark_eV": null, "upper_mark_eV": -1.1}, "Lu 4f": {"electrons_per_atom": 14.0, "centre_eV": -5.23, "lower_mark_eV": -5.4, "upper_mark_eV": -5.0}, "Cu 3d": {"electrons_per_atom": 9.8, "centre_eV": -2.36, "lower_mark_eV": -4.3, "upper_mark_eV": -1.1}, "S 3p": {"electrons_per_atom": 4.9, "centre_eV": -4.44, "lower_mark_eV": -6.3, "upper_mark_eV": -0.9}}, "shares_within_0.3_eV_of_the_valence_band_top_percent": {"S 3p": 49, "Cu 3d": 45, "Lu 5d": 2, "the rest": 3}, "shares_within_0.3_eV_of_the_conduction_band_bottom_percent": {"Lu 5d": 61, "S 3p": 9, "Cu 3d": 8, "the rest": 22}, "shares_of_the_highest_filled_state_percent": {"S 3p": 56, "Cu 3d": 42, "Lu 4f": 1, "the rest": 1}, "shares_of_the_lowest_empty_state_percent": {"Lu 5d": 10, "S 3p": 1, "Cu 3d": 1, "the rest": 89}}, "structure": {"cell": {"a": 6.612, "c": 18.821}, "sites": [["Lu", "6c", 0, 0, 0.1663], ["Cu", "18f", 0, 0.3374, 0.376], ["S", "18f", 0.0013, 0.6691, 0.7513]], "relaxed_in": "r²SCAN", "starting_structure": "a calculated one from the Materials Project"}, "ground_state": {"method": "r²SCAN", "program": "our DFT code", "energy_above_hull_meV_per_atom": 8, "magnetic_order": "none"}, "notes_on_the_results": {"notes": ["Part of Lu 5d lies far down, among the s bands, which pull its lower mark down to −13.9 eV, and can pull its centre too, which comes out at −4.99 eV, so neither is given as a value.", "The remaining notes are on the crystal's structure and ground state.", "Only estimates put some other structures of this formula higher, so one may still be lower. They rest partly on a stored DFT result in our DFT code's r²SCAN+rVV10, shifted by a fit to the scale of our DFT code's r²SCAN, and partly on a structure that a learned potential relaxed, and DFT didn't."]}, "run_times": {"this_property": ["Our DFT code, r²SCAN single point with density of states (14 atoms, 5×5×5 k-mesh, 10×10×10 k-mesh for the density of states): 40 s on 16 vCPUs (Intel Xeon)."]}}